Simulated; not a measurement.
{"film": "hydrogenated amorphous silicon, with 10% H", "guest": "Zr", "charge": "0", "method": "Plane-wave PAW DFT in our DFT code, at Γ, in fixed periodic cells with one added atom of the guest. Many starts were proposed by a learned potential, and r²SCAN found every structure here, with a cutoff of 330 eV, coarse grids and a held total spin. Energies are single points at those structures, with a free spin and the program's search for lower electronic states, in r²SCAN, r²SCAN+rVV10 and PBEsol at 570 eV, and in HSE06 and DD-PBE0 at 510 eV. (The cutoffs are smooth, and the program's warnings quote their upper ends, 10% higher.) Another method may prefer another site, spin or path than r²SCAN's. DD-PBE0 is PBE0 with 1/ε∞ of exact exchange, here 0.09. A full shell with a wide gap was tested for a magnetic state only in r²SCAN. There is no spin–orbit coupling, and no thermal or zero-point term. A cell's highest filled and lowest empty Kohn–Sham levels are given where they lie at the guest, shifted for its images, which can put them outside the gap.", "cells": "The film is modelled by 6 periodic cells, with no surface, which were chosen from 20 for a low energy, a wide gap and few dangling bonds. First learned NEP potentials quenched them from the melt at a median rate of about 20 K/ps and a chosen density, with springs against gas molecules, and the learned PET-MAD-S 1.6 annealed those. r²SCAN, in an earlier build of our DFT code, then aged each by keeping whichever of over 100 local disturbances lowered it, and r²SCAN+rVV10 relaxed it to zero stress. This record uses 3 of them.", "check_against_measurements": "This has only loose comparisons, with trap-limited diffusion in amorphous silicon without hydrogen. r²SCAN's barriers of Cu⁺, Ag⁺ and Li⁺ are 9%, 27% and 41% under those, and neutral Au's is 29% over. In the method's main check, which it missed, singly charged ions' barriers in SiO₂ and As₂Se₃ were about a quarter too low.", "known_errors": "Cells' barriers scatter by a median 21% of their mean. A missed chain leaves a barrier too high, and a missed site too low. Searched twice as hard from another seed, 11 barriers under 2.8 eV moved by a mean of 7% (37% at worst). Higher ones are usually too high: 11 moved by a mean of 12% (39% at worst), mostly downwards. The RPA, at r²SCAN's structures, differed from 113 full shells' barriers by a mean of 4%, and VASP's r²SCAN from 14 barriers by 1%. In cells four times as large, 9 barriers at charge +1 moved by a mean of 1.4%, and 3 other saddles weren't found again. Real films have rarer and deeper traps, and other defects, than a few small cells do.", "film_alone": {"atoms_in_a_cell": {"H": 12, "Si": 108}, "density_g_per_cm3": 2.16, "r²SCAN_permittivity_at_Γ_as_a_median_of_three_cells": {"static": 11.52, "optical": 11.04}, "gap_at_Γ_eV": {"r²SCAN": 1.27, "r²SCAN+rVV10": 1.26, "PBEsol": 1.04, "HSE06": 1.65, "DD-PBE0": 1.51}}, "definitions": "A cell's barrier is the highest top on the lowest chain of hops found that takes the guest from its lowest site to a site at least 10 Å away, and counts from the lowest site. The search, in r²SCAN, pulled the guest from the low sites in many directions, ran elastic bands between some of them, converged the saddles that mattered, and relaxed to both sides of each. The other methods were run only at the first site and r²SCAN's one or two highest tops, so they can miss their own highest. It's that atom's own barrier, with no field and no other defect. The charge is the whole cell's, and the barrier has no correction for its images. The film's strain energy is that of its atoms as they stand, with the guest taken away, over the untouched film. Its lasting change compares the last site with the first, each emptied and relaxed. Two of the film's atoms count as bonded up to 0.33 Å over their covalent radii's sum, unless both are Si, Ge, B or P and they share two or more N, O or C neighbours. A bond is listed as broken or made only if their distance also changes by over 0.5 Å, and a metal's contacts with metals, Si or Ge aren't listed.", "this_charge's_mean_energy_over_the_stablest_at_mid-gap_eV": {"r²SCAN": 0.0, "HSE06": 0.0}, "methods_spread_percent_of_r²SCAN's": 9, "methods_agree_on_the_cells'_order": true, "by_cell": {"cell 1": {"search": "7 paths that a learned potential proposed, 95 pulls (27 of them drawing together atoms of the film that had lost a bond) and 12 bands met 99 sites and 0 converged saddles, in 12,312 force calls, of which the last 4,739 gained little or nothing.", "r²SCAN": {"lowest_site": {"film's_bonds_changed": {"broken": {"Si–Si": 2}}, "neighbours_Å": "Si 2.56, Si 2.64, Si 2.67, Si 2.69, Si 2.72, Si 2.94, Si 2.99, Si 3.01, Si 3.09", "cell's_moment_μB": 0, "film's_strain_energy_eV": 2.13, "atoms_within_3.6_Å_of_the_guest_xyz": "Si 2.00 -1.33 -0.88; Si -0.17 1.23 2.33; Si -2.46 -0.99 0.30; Si -0.15 -1.44 2.27; Si 0.55 2.30 -1.35; Si -1.69 -1.54 -1.85; Si -0.54 2.86 0.69; Si -0.79 0.42 -2.87; Si 0.17 -2.85 -1.18"}, "highest_top": {"distance_from_the_lowest_site_Å": 7.2, "film's_bonds_changed_since_then": {"broken": {"Si–Si": 1}, "made": {"Si–Si": 2}}, "neighbours_Å": "Si 2.56, Si 2.58, Si 2.69, Si 2.72, Si 2.86, Si 2.86, Si 3.33", "cell's_moment_μB": 0.0, "film's_strain_energy_eV": 2.28, "atoms_within_3.6_Å_of_the_guest_xyz": "Si -0.86 0.59 2.34; Si -2.38 0.44 -0.89; Si 2.44 -0.95 -0.62; Si 1.16 0.05 -2.46; Si -0.82 1.42 -2.34; Si 1.28 1.59 2.00; Si -0.83 -3.07 0.99; Si 1.42 -3.03 0.08; Si -0.42 -1.64 2.89; Si 3.14 0.61 0.99; Si 0.72 3.34 0.48"}, "hops": [{"top_eV": 1.27, "top_is": "the highest point of a pull or a band, as no saddle converged", "neighbours_at_the_top_Å": "Si 2.51, Si 2.59, Si 2.67, Si 2.79, Si 2.89, Si 3.26", "next_site_eV": 0.14, "neighbours_there_Å": "Si 2.70, Si 2.71, Si 2.73, Si 2.74, Si 2.77, Si 2.95, Si 3.08", "guest_moves_Å": 2.0, "film's_largest_move_Å": 1.4}, {"top_eV": 1.21, "top_is": "the highest point of a pull or a band, as no saddle converged", "neighbours_at_the_top_Å": "Si 2.54, Si 2.64, Si 2.76, Si 2.87, Si 2.90, Si 2.97, Si 3.22, Si 3.23", "next_site_eV": 0.47, "neighbours_there_Å": "Si 2.59, Si 2.64, Si 2.68, Si 2.75, Si 2.77, Si 2.90", "guest_moves_Å": 3.4, "film's_largest_move_Å": 2.1, "lesser_sites_passed": 3}, {"top_eV": 2.08, "top_is": "the highest point of a pull or a band, as no saddle converged", "neighbours_at_the_top_Å": "Si 2.40, Si 2.60, Si 2.64, Si 2.71, Si 2.84, Si 2.90, Si 2.90, Si 2.96", "next_site_eV": 1.22, "neighbours_there_Å": "Si 2.52, Si 2.67, Si 2.67, Si 2.69, Si 2.79, Si 2.79, Si 2.85, Si 3.02, Si 3.08, Si 3.13, Si 3.14", "guest_moves_Å": 2.6, "film's_largest_move_Å": 1.5}, {"top_eV": 2.69, "top_is": "the highest point of a pull or a band, as no saddle converged", "neighbours_at_the_top_Å": "Si 2.56, Si 2.58, Si 2.69, Si 2.72, Si 2.86, Si 2.86, Si 3.33", "next_site_eV": 1.77, "neighbours_there_Å": "Si 2.55, Si 2.71, Si 2.72, Si 2.74, Si 2.76, Si 2.79, Si 2.83, Si 3.08, Si 3.37", "guest_moves_Å": 2.7, "film's_largest_move_Å": 1.7, "lesser_sites_passed": 2}, {"top_eV": 2.61, "top_is": "the highest point of a pull or a band, as no saddle converged", "neighbours_at_the_top_Å": "Si 2.63, Si 2.68, Si 2.72, Si 2.72, Si 2.84, Si 2.92, Si 2.94, Si 2.94, Si 3.11, Si 3.17", "next_site_eV": 1.24, "neighbours_there_Å": "Si 2.49, Si 2.58, Si 2.64, Si 2.67, Si 2.76, Si 2.78, Si 2.80, Si 2.84, Si 2.98", "guest_moves_Å": 4.2, "film's_largest_move_Å": 0.6, "lesser_sites_passed": 3}, {"top_eV": 2.57, "top_is": "the highest point of a pull or a band, as no saddle converged", "neighbours_at_the_top_Å": "Si 2.50, Si 2.65, Si 2.67, Si 2.68, Si 2.71, Si 2.71, Si 2.73, Si 3.08", "next_site_eV": 1.7, "neighbours_there_Å": "Si 2.56, Si 2.68, Si 2.71, Si 2.73, Si 2.76, Si 2.82, Si 3.03", "guest_moves_Å": 2.9, "film's_largest_move_Å": 1.8, "lesser_sites_passed": 3}], "film's_bonds_changed_at_the_end": {"broken": {"Si–Si": 3}, "made": {"Si–Si": 2}}, "lasting_change_in_the_film_eV": 1.56}}, "cell 2": {"search": "4 paths that a learned potential proposed, 138 pulls (39 of them drawing together atoms of the film that had lost a bond) and 18 bands met 116 sites and 1 converged saddles, in 12,500 force calls, of which the last 4,476 gained little or nothing.", "r²SCAN": {"lowest_site": {"film's_bonds_changed": {"broken": {"Si–Si": 3}, "made": {"Si–Si": 2}}, "neighbours_Å": "H 2.13, Si 2.60, Si 2.71, Si 2.75, Si 2.77, Si 2.91, Si 2.91, Si 2.96, Si 3.08, Si 3.18", "cell's_moment_μB": 0, "film's_strain_energy_eV": 2.59, "atoms_within_3.6_Å_of_the_guest_xyz": "H -1.22 1.05 1.40; Si 0.62 -0.64 -2.44; Si -1.64 1.75 -1.26; Si 2.32 1.41 0.45; Si 0.95 1.67 -1.99; Si -2.09 -2.01 0.22; Si 2.46 -1.29 -0.88; Si -0.03 -2.54 1.53; Si -0.54 0.96 2.80; Si 1.01 -0.79 2.80; Si -3.12 -0.01 -0.62"}, "highest_top": {"distance_from_the_lowest_site_Å": 9.9, "film's_bonds_changed_since_then": {"broken": {"Si–Si": 5}, "made": {"Si–Si": 4}}, "neighbours_Å": "Si 2.58, Si 2.60, Si 2.66, Si 2.72, Si 2.77, Si 2.78, Si 2.82, Si 2.92", "cell's_moment_μB": 0, "film's_strain_energy_eV": 3.31, "atoms_within_3.6_Å_of_the_guest_xyz": "Si -2.03 1.47 0.59; Si 0.50 0.84 2.41; Si -0.98 -1.78 -1.72; Si -2.26 0.20 -1.51; Si 2.64 -0.26 -0.81; Si 2.12 -0.78 1.62; Si -0.76 -2.61 0.73; Si 1.08 -1.07 -2.49; Si 2.78 2.10 -0.49"}, "hops": [{"top_eV": 1.43, "top_is": "the highest point of a pull or a band, as no saddle converged", "neighbours_at_the_top_Å": "H 2.03, Si 2.51, Si 2.53, Si 2.62, Si 2.71, Si 2.92, Si 2.97, Si 2.99", "next_site_eV": 0.84, "neighbours_there_Å": "H 2.03, Si 2.52, Si 2.58, Si 2.61, Si 2.77, Si 2.77, Si 2.83, Si 2.93, Si 3.00", "guest_moves_Å": 2.2, "film's_largest_move_Å": 2.0}, {"top_eV": 1.39, "top_is": "the highest point of a pull or a band, as no saddle converged", "neighbours_at_the_top_Å": "H 2.44, Si 2.58, Si 2.64, Si 2.65, Si 2.75, Si 2.81, Si 2.81, Si 3.18", "next_site_eV": 0.65, "neighbours_there_Å": "Si 2.70, Si 2.73, Si 2.77, Si 2.81, Si 2.83, Si 2.83, Si 2.87, Si 2.90, Si 2.95", "guest_moves_Å": 1.6, "film's_largest_move_Å": 1.1}, {"top_eV": 1.54, "top_is": "the highest point of a pull or a band, as no saddle converged", "neighbours_at_the_top_Å": "Si 2.65, Si 2.66, Si 2.66, Si 2.68, Si 2.79, Si 2.82, Si 2.83, Si 2.92", "next_site_eV": 0.85, "neighbours_there_Å": "Si 2.65, Si 2.67, Si 2.76, Si 2.79, Si 2.81, Si 2.83, Si 2.83, Si 2.86", "guest_moves_Å": 2.3, "film's_largest_move_Å": 1.2, "lesser_sites_passed": 3}, {"top_eV": 1.58, "top_is": "the highest point of a pull or a band, as no saddle converged", "neighbours_at_the_top_Å": "Si 2.58, Si 2.60, Si 2.63, Si 2.81, Si 2.84, Si 2.84, Si 2.90, Si 2.97, Si 3.36", "next_site_eV": 0.66, "neighbours_there_Å": "Si 2.54, Si 2.64, Si 2.71, Si 2.74, Si 2.76, Si 2.87, Si 2.89, Si 2.93, Si 2.99, Si 3.02, Si 3.24", "guest_moves_Å": 2.3, "film's_largest_move_Å": 0.9}, {"top_eV": 1.6, "top_is": "the highest point of a pull or a band, as no saddle converged", "neighbours_at_the_top_Å": "Si 2.60, Si 2.60, Si 2.62, Si 2.69, Si 2.76, Si 2.83, Si 3.02, Si 3.03, Si 3.10, Si 3.30", "next_site_eV": 0.88, "neighbours_there_Å": "Si 2.61, Si 2.67, Si 2.69, Si 2.69, Si 2.80, Si 2.83, Si 2.90, Si 3.02, Si 3.02, Si 3.16, Si 3.18", "guest_moves_Å": 2.7, "film's_largest_move_Å": 2.1, "lesser_sites_passed": 4}, {"top_eV": 1.78, "neighbours_at_the_top_Å": "Si 2.58, Si 2.60, Si 2.66, Si 2.72, Si 2.77, Si 2.78, Si 2.82, Si 2.92", "next_site_eV": 1.21, "neighbours_there_Å": "Si 2.61, Si 2.61, Si 2.72, Si 2.82, Si 2.88, Si 2.89, Si 2.92, Si 2.99, Si 3.03, Si 3.32", "guest_moves_Å": 2.8, "film's_largest_move_Å": 1.5, "lesser_sites_passed": 1}], "film's_bonds_changed_at_the_end": {"broken": {"Si–Si": 4}, "made": {"Si–Si": 4}}, "lasting_change_in_the_film_eV": -0.01}}, "cell 3": {"search": "6 paths that a learned potential proposed, 407 pulls (161 of them drawing together atoms of the film that had lost a bond) and 23 bands met 277 sites and 3 converged saddles, in 32,718 force calls, of which the last 3,529 gained little or nothing.", "r²SCAN": {"lowest_site": {"film's_bonds_changed": {"broken": {"Si–H": 1, "Si–Si": 6}, "made": {"Si–H": 1, "Si–Si": 5}}, "neighbours_Å": "Si 2.57, Si 2.64, Si 2.67, Si 2.67, Si 2.71, Si 2.75, Si 2.86, Si 3.05, Si 3.15", "cell's_moment_μB": 0, "highest_filled_level": {"over_the_film's_valence_edge_eV": 0.45, "share_on_the_guest": 0.19}, "film's_strain_energy_eV": -0.03, "atoms_within_3.6_Å_of_the_guest_xyz": "Si -2.47 -0.24 0.67; Si 0.06 -2.57 -0.60; Si -1.69 0.73 -1.93; Si -0.81 0.29 2.53; Si 0.14 2.26 -1.48; Si 2.21 -1.41 -0.82; Si 2.04 0.72 -1.87; Si 0.55 -1.60 2.54; Si 0.14 3.04 0.83; Si 0.95 1.80 2.63"}, "highest_top": {"distance_from_the_lowest_site_Å": 6.1, "film's_bonds_changed_since_then": {"broken": {"Si–Si": 2}, "made": {"Si–Si": 2}}, "neighbours_Å": "H 2.01, Si 2.53, Si 2.58, Si 2.81, Si 2.88, Si 3.42", "cell's_moment_μB": 0, "film's_strain_energy_eV": 1.63, "atoms_within_3.6_Å_of_the_guest_xyz": "H 0.99 -0.21 -1.74; Si -2.26 -0.87 0.72; Si -0.01 1.99 1.65; Si 1.02 1.33 -2.12; Si 1.64 2.28 0.09; Si -0.98 -2.70 -0.18; H 2.23 -2.08 -0.32; H 3.05 -0.38 0.04; Si 1.18 -2.91 -0.99; Si -2.23 2.15 -1.45; Si 3.21 0.68 1.09; Si -2.06 2.74 0.76"}, "hops": [{"top_eV": 1.3, "top_is": "the highest point of a pull or a band, as no saddle converged", "neighbours_at_the_top_Å": "Si 2.48, Si 2.66, Si 2.71, Si 2.75, Si 2.77, Si 2.86, Si 2.88, Si 2.99, Si 3.12", "next_site_eV": 0.37, "neighbours_there_Å": "Si 2.62, Si 2.62, Si 2.68, Si 2.71, Si 2.71, Si 2.81, Si 2.86, Si 2.93, Si 3.14", "guest_moves_Å": 3.0, "film's_largest_move_Å": 1.4, "lesser_sites_passed": 1}, {"top_eV": 1.48, "top_is": "the highest point of a pull or a band, as no saddle converged", "neighbours_at_the_top_Å": "Si 2.60, Si 2.64, Si 2.72, Si 2.77, Si 2.77, Si 2.82, Si 2.87, Si 3.11", "next_site_eV": 0.45, "neighbours_there_Å": "Si 2.73, Si 2.75, Si 2.86, Si 2.88, Si 2.89, Si 2.92, Si 2.97, Si 3.08, Si 3.13, Si 3.36", "guest_moves_Å": 3.2, "film's_largest_move_Å": 0.4, "lesser_sites_passed": 1}, {"top_eV": 1.28, "top_is": "the highest point of a pull or a band, as no saddle converged", "neighbours_at_the_top_Å": "Si 2.64, Si 2.65, Si 2.67, Si 2.70, Si 2.75, Si 2.80, Si 2.99, Si 3.31", "next_site_eV": 0.33, "neighbours_there_Å": "Si 2.60, Si 2.62, Si 2.70, Si 2.72, Si 2.81, Si 2.85, Si 3.10, Si 3.14, Si 3.15, Si 3.20, Si 3.24", "guest_moves_Å": 3.2, "film's_largest_move_Å": 1.2, "lesser_sites_passed": 1}, {"top_eV": 1.11, "top_is": "the highest point of a pull or a band, as no saddle converged", "neighbours_at_the_top_Å": "Si 2.61, Si 2.66, Si 2.67, Si 2.67, Si 2.97, Si 2.98, Si 3.02, Si 3.05, Si 3.10", "next_site_eV": 0.36, "neighbours_there_Å": "H 2.16, Si 2.61, Si 2.65, Si 2.66, Si 2.97, Si 3.06, Si 3.07, Si 3.08, Si 3.14", "guest_moves_Å": 1.2, "film's_largest_move_Å": 1.2}, {"top_eV": 1.73, "neighbours_at_the_top_Å": "H 2.01, Si 2.53, Si 2.58, Si 2.81, Si 2.88, Si 3.42", "next_site_eV": 0.65, "neighbours_there_Å": "H 2.14, H 2.25, Si 2.59, Si 2.71, Si 2.79, Si 3.00, Si 3.12", "guest_moves_Å": 5.0, "film's_largest_move_Å": 2.7, "lesser_sites_passed": 3}, {"top_eV": 1.57, "top_is": "the highest point of a pull or a band, as no saddle converged", "neighbours_at_the_top_Å": "H 1.91, H 2.03, Si 2.45, H 2.60, Si 2.66, Si 2.78", "next_site_eV": 1.26, "neighbours_there_Å": "H 1.87, H 2.00, H 2.41, Si 2.57, Si 2.74, Si 2.94", "guest_moves_Å": 1.6, "film's_largest_move_Å": 1.7}], "film's_bonds_changed_at_the_end": {"broken": {"Si–H": 1, "Si–Si": 2}, "made": {"Si–Si": 3}}, "lasting_change_in_the_film_eV": 2.19}}}, "doubts": ["Some of these results are doubtful; see the notes after them."], "notes_on_the_results": {"doubts": ["At the highest top in cell 1, the program questions the state or energy in DD-PBE0 (gap_may_close).", "The highest top in cell 1 is the highest point of a pull or a band, as no saddle converged, so it's rough.", "In cell 1 the guest leaves the film damaged, so a lower way probably exists, which may be a collective one.", "In cell 3 the guest leaves the film damaged, so a lower way probably exists, which may be a collective one."]}, "run_times": ["further relaxations at one charge, in r²SCAN at the searches' cutoff, in our DFT code, 3 runs (121 atoms): 168 to 182 s each on one H100.", "a stretch of the search for hops, in r²SCAN at the searches' cutoff, in our DFT code, 6 runs (121 atoms): 485 to 3,025 s each on one H100.", "searches for saddles and their ends with a learned potential, and not DFT, 6 runs (121 atoms): 456 to 577 s each on one shared H100.", "saddles from proposed paths, in r²SCAN at the searches' cutoff, in our DFT code, 3 runs (121 atoms): 324 to 472 s each on one H100.", "single points in r²SCAN, with the search for lower states, in our DFT code, 12 runs (120 to 121 atoms): 238 to 1,501 s each on 8 vCPUs (AMD EPYC 9755).", "single points in r²SCAN, then r²SCAN+rVV10, then PBEsol, with the search for lower states, in our DFT code, 9 runs (121 atoms): 316 to 790 s each on 8 vCPUs (AMD EPYC 9755).", "single points in HSE06, then DD-PBE0, with the search for lower states, in our DFT code, 9 runs (121 atoms): 28 to 45 s each on one H100.", "relaxations of the film with the guest taken out, in r²SCAN at the searches' cutoff, in our DFT code, 3 runs (120 atoms): 807 to 1,110 s each on 4 vCPUs (AMD EPYC 9755).", "bands that could complete a lower chain, in r²SCAN at the searches' cutoff, in our DFT code, 2 runs (121 atoms): 28 to 62 s each on one H100."]}